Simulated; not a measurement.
{"formula": "Sr2Ca(BO3)2", "space_group": "C2/m", "property": "Bader charges", "method": {"name": "r²SCAN, with Bader's analysis of the density", "program": "our DFT code", "known_error": "In our tests on over 100 crystals, our DFT code's and VASP's mean charges of an element differed by 0.01 e in the median, and by about 0.3 e at most, in perchlorates, where our DFT code's match a calculation with all the electrons."}, "notes": ["A Bader charge is not an oxidation state: in a salt it's usually smaller, and in an alloy it also counts how the atoms share the space.", "Our own script averages the atoms' charges, and gives any maximum of the density on a bond between two like atoms of a non-metal or metalloid to those atoms.", "The remaining notes are on the crystal's structure and ground state.", "The gap in r²SCAN is typically 20 to 30% too narrow, by our tests."], "structure": {"cell": {"a": 9.281, "b": 5.287, "c": 6.437, "beta": 119.08}, "sites": [["Sr", "4i", 0.2048, 0, 0.6831], ["Ca", "2a", 0, 0, 0], ["B", "4i", 0.4513, 0, 0.2524], ["O", "4i", 0.2827, 0, 0.1508], ["O", "8j", 0.0387, 0.2752, 0.2984]], "relaxed_in": "r²SCAN", "starting_structure": "a calculated one, made by putting other elements into a structure from the Materials Project or the Crystallography Open Database and relaxing it with the learned potential PET-OMat"}, "values": {"mean_charges_e": {"Sr": 1.64, "Ca": 1.59, "B": 2.39, "O": -1.61}, "mean_basin_volumes_Å3": {"Sr": 16.5, "Ca": 11.1, "B": 1.6, "O": 15.1}}, "ground_state": {"method": "r²SCAN", "program": "our DFT code", "energy_above_hull_meV_per_atom": 4, "magnetic_order": "none"}, "run_times": {"this_property": ["Our DFT code, r²SCAN single point with Bader charges (11 atoms, 288 k-points): 15 s on 4 vCPUs (AMD EPYC)."]}}